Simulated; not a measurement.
{"formula": "PtGaO4", "space_group": "I4_1md", "property": "lattice thermal conductivity", "of": {"temperature_K": 300}, "method": {"name": "the phonons' Boltzmann equation with three-phonon, four-phonon and isotope scattering but none by electrons or spins, and wave-like tunnelling between branches, on forces from r²SCAN", "program": "The DFT code, phono3py 4.13 and FourPhonon 1.3, with our own scripts for the force constants", "known_error": "In our test on six metals, against the lattice's part in published calculations that have the electrons' scattering, three came within 15% and three were about 2 to 4 times too high, and four carbides and nitrides that we checked for their high values were 4 to 9 times too high."}, "notes": ["The conductivity is a mean over directions, for the perfect lattice as it is at 0 K, whether or not that survives to this temperature.", "The force constants were fitted to the forces in 118 randomly displaced supercells, without the long-range forces of Born charges, which need a gap.", "The forces are those of the ferromagnetic state that was calculated, at 0 K. Heat that the spins carry is left out, and so is their scattering of phonons. That scattering would lower the lattice's part, above all where the spins are disordered.", "In r²SCAN the crystal has no gap, or one of under 0.1 eV. Heat that electrons carry, which is most of a good metal's, is left out, and so is their scattering of phonons. In our test, InAs, InSb and black phosphorus, whose calculated gaps are under 0.1 eV, came within 13% of their measured conductivities. Cu, TiC and θ-TaN came within 15% of the lattice's part in published calculations that have that scattering, but W was 4 times as high. Al was about 2 to 3.5 times as high as published even without it. TiN, HfN, TaC and NbC, which were checked for their high values, were 4 to 9 times as high as published lattice parts.", "The strongest bonds set the cubic forces' share, which says little of a loosely held atom.", "The carriers' medians are weighted by the heat that each mode carries, and that of the free path needn't be the product of the other two. These medians follow whichever modes still carry the heat, so more scattering can raise them.", "Branches are counted from the lowest at each wavevector.", "The phonons' mesh has 686 wavevectors, and a listed mode's share of the heat is that of all its equivalent wavevectors together. The modes nearest Γ also stand for the longer waves that the mesh misses, so their shares, and those of the lowest frequencies, depend on the mesh.", "Tunnelling between branches is in the conductivity, and is left out of the shares of the heat and of the medians.", "The grains' walls are taken to scatter every phonon. The values by axis within one grain include tunnelling.", "The crystal is taken as perfectly ordered, and any mixing of its elements on one kind of site, as in a solid solution, would usually lower the conductivity, and greatly if their masses differ widely.", "An element's sites are numbered in the order in which the structure lists them.", "The heat capacity and the diffusivity too are the vibrations' alone.", "The supercells' electrons are smeared by 0.2 eV, which weakens any anomaly that comes from the Fermi surface.", "Wavevectors q are in the reciprocal axes of the conventional cell.", "The values leave out spin–orbit coupling.", "The remaining notes are on the crystal's structure and ground state.", "Without a U, r²SCAN can turn an insulating oxide or halide with moments into a metal.", "r²SCAN can give a metal moments that are too large, or that the real one lacks, and can choose the wrong order."], "structure": {"cell": {"a": 6.37, "c": 6.157}, "sites": [["Pt", "4a", 0, 0, 0], ["Ga", "4a", 0, 0, 0.4854], ["O", "8b", 0, 0.3043, 0.4951], ["O", "8b", 0, 0.3068, 0.9935]], "relaxed_in": "r²SCAN", "starting_structure": "a calculated one from the Alexandria database"}, "values": {"conductivity_W_per_m_K": 23, "conductivity_by_axis_W_per_m_K": {"a": 21, "b": 21, "c": 26}, "isotopically_pure_conductivity_W_per_m_K": 23, "conductivity_in_100_nm_grains_W_per_m_K": 13, "conductivity_by_axis_within_one_100_nm_grain_W_per_m_K": {"a": 12, "b": 12, "c": 14}, "frequency_below_which_heat_is_carried_in_100_nm_grains_cm-1": {"50%": 111, "90%": 209}, "percent_of_heat_by_the_lowest_three_branches_in_100_nm_grains": 64, "lattice_thermal_diffusivity_mm2_per_s": 7.9, "isochoric_heat_capacity_MJ_per_m3_K": 2.87, "heat_carriers": {"median_free_path_nm": 73, "median_speed_km_per_s": 3.3, "median_lifetime_ps": 18, "percent_of_heat_capacity_that_carries_half_the_heat": 1.6}, "frequency_below_which_heat_is_carried_cm-1": {"50%": 83, "90%": 186}, "percent_of_heat_by_frequency_cm-1": {"0 to 25": 2, "25 to 50": 16, "50 to 75": 24, "75 to 100": 15, "100 to 125": 16, "125 to 150": 6, "150 to 175": 7, "175 to 200": 6, "200 to 225": 2, "over 225": 5}, "percent_of_heat_by_branch": {"1": 32, "2": 22, "3": 23, "4": 4, "5": 3, "6": 4, "7 to 36": 12}, "modes_that_carry_the_most_heat": [{"branch": 3, "at": "q = (1/7, 0, 1/7)", "equivalent_wavevectors": 8, "frequency_cm-1": 73, "speed_km_per_s": 6.5, "lifetime_ps": 32, "percent_of_heat": 3.7}, {"branch": 2, "at": "q = (1/7, 0, 0)", "equivalent_wavevectors": 4, "frequency_cm-1": 26, "speed_km_per_s": 3.5, "lifetime_ps": 180, "percent_of_heat": 3.5}, {"branch": 1, "at": "q = (1/7, 0, 1/7)", "equivalent_wavevectors": 8, "frequency_cm-1": 31, "speed_km_per_s": 3.2, "lifetime_ps": 110, "percent_of_heat": 3.0}, {"branch": 3, "at": "q = (1/7, 1/7, 1/7)", "equivalent_wavevectors": 8, "frequency_cm-1": 81, "speed_km_per_s": 6.1, "lifetime_ps": 30, "percent_of_heat": 2.7}, {"branch": 3, "at": "q = (0, 0, 1/7)", "equivalent_wavevectors": 2, "frequency_cm-1": 56, "speed_km_per_s": 7.1, "lifetime_ps": 63, "percent_of_heat": 2.6}, {"branch": 1, "at": "q = (1/7, 0, 0)", "equivalent_wavevectors": 4, "frequency_cm-1": 15, "speed_km_per_s": 2.1, "lifetime_ps": 350, "percent_of_heat": 2.4}, {"branch": 3, "at": "q = (2/7, 1/7, 1/7)", "equivalent_wavevectors": 16, "frequency_cm-1": 112, "speed_km_per_s": 5.5, "lifetime_ps": 15, "percent_of_heat": 1.9}, {"branch": 3, "at": "q = (1/7, 0, 0)", "equivalent_wavevectors": 4, "frequency_cm-1": 52, "speed_km_per_s": 6.8, "lifetime_ps": 25, "percent_of_heat": 1.8}], "heat_capacity_weighted_anharmonic_linewidth_percent_of_frequency": 0.77, "cubic_forces_at_classical_thermal_displacements_percent_of_harmonic": 12, "four_phonon_percent_of_heat_carrying_phonons_scattering": 4, "tunnelling_percent_of_conductivity": 1}, "ground_state": {"method": "r²SCAN", "program": "dft", "energy_above_hull_meV_per_atom": 34, "magnetic_order": "ferromagnetic"}, "notes_on_the_results": {"notes": ["The conductivity would be 4% higher without four-phonon scattering, and 1% higher in the relaxation-time approximation.", "Our own correction for the longest sound waves, which phono3py's mesh samples poorly, gives 11% of the conductivity.", "By the fitted force constants, the lowest optical mode at Γ is 119 cm⁻¹, moving the atoms mostly perpendicular to c, with 100% of its kinetic energy on O (54% on O1 and 46% on O2); and the lowest mode of the waves that double the cell, at q = (1/2, 0, 1/2), is 94 cm⁻¹, moving the atoms mostly perpendicular to c, with 69% of its kinetic energy on Pt, 16% on Ga and 15% on O. A mode can be low because its atoms are heavy, so these shares needn't show which atom is held most loosely.", "A separate calculation of its harmonic spectrum, by frozen waves, found no imaginary mode at its own wavevectors.", "The remaining notes are on the crystal's structure and ground state.", "Spin–orbit coupling takes the ground state's density of states at the Fermi level from 0.14 to 0.20 per eV per atom."]}, "run_times": {"this_property": ["Drawing of randomly displaced supercells: 2 s on 4 vCPUs (AMD EPYC).", "r²SCAN single point, 122 runs (spin-polarised): from 19 s (48 atoms, 3×3×3 k-mesh) to 1.9 min (60 atoms, 96 k-points) on 16 vCPUs (AMD EPYC), summing to 83 min.", "phono3py and FourPhonon, phonon Boltzmann transport with three-phonon scattering and randomly sampled four-phonon processes, after a fit of force constants to given forces (12 atoms, 686 three-phonon q-points): 2.5 min on 16 vCPUs (AMD EPYC).", "Together these used 23 vCPU-hours."]}}